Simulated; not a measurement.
{"formula": "Na2Ge2S5", "space_group": "Cmcm", "property": "electronic permittivity and Born charges", "method": {"name": "HSE06 perturbation theory, with the ions held, on the structure from r²SCAN", "program": "dft", "known_error": "In our tests of HSE06 on 19 crystals without moments, the electronic permittivity was typically 2% from the measured one, and at worst 35% too low."}, "notes": ["The indices and the reflectance, at normal incidence, hold well below the gap and above the vibrations, and the polarisability is by Clausius and Mossotti's relation. A single permittivity is a mean over directions, and the single index and the reflectance follow from the mean electronic permittivity. The principal indices are listed lowest first, and the birefringence is their spread.", "Tensors have x along a and y in the plane of a and b, and a Born tensor is that of the atom at its site's listed position, with a row for each direction of the field. An element's sites are numbered in the structure's order.", "The structure's stability wasn't tested in HSE06.", "The remaining notes are on the crystal's structure and ground state.", "A real form can lie above another if it is made at high pressure or temperature. DFT can also misrank two forms, as r²SCAN puts rutile above anatase, and hcp Co above bcc.", "The gap in r²SCAN is typically 20 to 30% too narrow, by our tests."], "caution": "Some of these results are doubtful; see the notes after them.", "values": {"electronic_permittivity": 3.98, "refractive_index": 1.99, "principal_refractive_indices": [1.986, 1.99, 2.008], "birefringence": 0.022, "reflectance_below_the_gap": 0.11, "electronic_polarisability_Å3_per_formula_unit": 26.2, "electronic_permittivity_tensor": [[4.03, 0, 0], [0, 3.94, 0], [0, 0, 3.96]], "born_charges_e": [{"site": "Na1", "mean": 1.29, "tensor": [[1.43, 0, 0], [0, 1.3, 0.25], [0, -0.16, 1.12]]}, {"site": "Na2", "mean": 1.31, "tensor": [[1.33, -0.34, 0], [-0.2, 1.28, 0], [0, 0, 1.32]]}, {"site": "Ge1", "mean": 2.34, "tensor": [[2.06, 0, 0], [0, 2.4, -0.17], [0, 0.23, 2.56]]}, {"site": "Ge2", "mean": 2.27, "tensor": [[2.21, -0.11, 0], [-0.14, 2.27, 0], [0, 0, 2.34]]}, {"site": "S1", "mean": -1.32, "tensor": [[-1.93, 0, 0], [0, -1.36, 0], [0, 0, -0.66]]}, {"site": "S2", "mean": -1.41, "tensor": [[-0.87, 0, 0], [0, -1.38, 0], [0, 0, -1.97]]}, {"site": "S3", "mean": -1.65, "tensor": [[-1.33, 0, 0], [0, -1.68, 0.28], [0, 0.6, -1.94]]}, {"site": "S4", "mean": -1.45, "tensor": [[-1.49, -0.27, 0], [-0.2, -1.48, 0], [0, 0, -1.38]]}, {"site": "S5", "mean": -1.37, "tensor": [[-1.41, -0.43, -0.06], [-0.46, -1.36, -0.33], [0.03, -0.42, -1.36]]}]}, "structure": {"cell": {"a": 12.898, "b": 12.924, "c": 10.589}, "sites": [["Na", "8e", 0.1486, 0, 0], ["Na", "8g", 0.1635, 0.2524, 0.25], ["Ge", "8f", 0, 0.2554, 0.5807], ["Ge", "8g", 0.1384, 0.546, 0.25], ["S", "4c", 0, 0.4436, 0.25], ["S", "4c", 0, 0.8462, 0.25], ["S", "8f", 0, 0.1571, 0.0829], ["S", "8g", 0.2255, 0.9522, 0.25], ["S", "16h", 0.1446, 0.3524, 0.5779]], "relaxed_in": "r²SCAN", "starting_structure": "a measured one from the Crystallography Open Database"}, "ground_state": {"method": "r²SCAN", "program": "dft", "energy_above_hull_meV_per_atom": 7, "magnetic_order": "none"}, "notes_on_the_results": {"notes": ["Those differ slightly, which adds to the error of any difference between the runs, and can by itself fail a check.", "The field's k-mesh was a little too coarse. So HSE06's response is corrected by two thirds of the change that r²SCAN shows from that mesh to a converged one, since HSE06's electronic permittivity changed by about that share in our tests. Uncorrected, the mean electronic permittivity is 3.88.", "The remaining notes are on the crystal's structure and ground state.", "The crystal lies 7 meV per atom above another structure of this formula, one built by analogy with a form of Na₂Ge₂Se₅, in space group Pna2_1."]}, "run_times": {"this_property": ["HSE06 single point (36 atoms, 4 k-points): 36 s on 16 vCPUs (Intel Xeon).", "HSE06 DFPT permittivity and Born charges with their ground state (36 atoms, 4 k-points): 28 min on 32 vCPUs (Intel Xeon).", "r²SCAN DFPT permittivity and Born charges with their ground state (36 atoms, 4 k-points): 3.3 min on 16 vCPUs (Intel Xeon).", "r²SCAN DFPT permittivity and Born charges with their ground state (36 atoms, 16 k-points, further k-points of its own for the field's response): 81 s on 16 vCPUs (Intel Xeon).", "Together these used 17 vCPU-hours."]}}